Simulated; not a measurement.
{"formula": "C14H13NOS", "space_group": "P2_1", "property": "relaxed structure and formation energy", "method": {"name": "r²SCAN+rVV10", "program": "dft", "known_error": "On molecular and organic crystals with hydrogen in our tests, none with a Hubbard U, it put 14 formation energies 0.1 eV per atom below their measured enthalpies, and made volumes 5% too small, on average. Its competing phases and elements may have used any of our builds. Put on one zero, their energies agreed within 0.13 meV per atom in nine of ten, but about one magnetic run in fifty ended in another state."}, "notes": ["The hull is built from a list of measured and predicted phases of these elements, in the same method. Most of those were relaxed by a learned potential and then loosely by DFT, which in a few left the potential's cell as it was.", "The formation energy leaves out zero-point energy, which matters with so much hydrogen.", "The cohesive energy is relative to free atoms, and not to free molecules.", "An organic compound can lie far above the hull and still keep, since its bonds change only over high barriers.", "The groups are judged by their atoms' distances, and leave out bonds to metals.", "A label such as C1 counts that element's sites, in the structure's order.", "The formation energy is relative to graphite, H₂ molecules, O₂ molecules, N₂ molecules and orthorhombic S₈.", "Our list of phases has no other structure of this formula, so none was compared.", "In a crystal of molecules, the gap in r²SCAN+rVV10 was typically 35 to 45% narrower than by G₀W₀ in our tests."], "structure": {"cell": {"a": 9.81, "b": 5.85, "c": 9.761, "beta": 103.84}, "sites": [["C", "2a", 0.0505, 0.0113, 0.1845], ["C", "2a", 0.0591, 0.5359, 0.7343], ["C", "2a", 0.0959, 0.1373, 0.0836], ["C", "2a", 0.1013, 0.6483, 0.3118], ["C", "2a", 0.2048, 0.0062, 0.0487], ["C", "2a", 0.2254, 0.6118, 0.4351], ["C", "2a", 0.2212, 0.81, 0.1272], ["C", "2a", 0.2689, 0.7828, 0.5356], ["C", "2a", 0.2964, 0.4037, 0.4497], ["C", "2a", 0.3038, 1, 0.9546], ["C", "2a", 0.3282, 0.6552, 0.0934], ["C", "2a", 0.3794, 0.7431, 0.6513], ["C", "2a", 0.4077, 0.3643, 0.5661], ["C", "2a", 0.4481, 0.533, 0.6678], ["H", "2a", 0.0386, 0.6766, 0.6581], ["H", "2a", 0.0534, 0.2993, 0.0404], ["H", "2a", 0.0716, 0.4852, 0.2584], ["H", "2a", 0.1646, 0.5587, 0.8017], ["H", "2a", 0.2137, 0.9449, 0.5247], ["H", "2a", 0.2505, 0.0036, 0.8423], ["H", "2a", 0.2638, 0.2713, 0.3704], ["H", "2a", 0.2865, 0.4889, 0.0507], ["H", "2a", 0.3834, 0.1355, 0.9749], ["H", "2a", 0.4116, 0.8746, 0.7303], ["H", "2a", 0.4181, 0.6221, 0.1827], ["H", "2a", 0.4623, 0.2017, 0.5759], ["H", "2a", 0.4664, 0.0038, 0.2405], ["O", "2a", 0.3754, 0.7814, 0.9866], ["N", "2a", 0.1279, 0.8134, 0.2105], ["S", "2a", 0.0543, 0.266, 0.6374]], "relaxed_in": "r²SCAN+rVV10", "before_relaxation": {"source": "a measured one from the Crystallography Open Database", "space_group": "P2_1", "cell": {"a": 9.556, "b": 6.038, "c": 9.994, "beta": 103.69}, "sites": [["C", "2a", 0.0515, 0, 0.1854], ["C", "2a", 0.0572, 0.5194, 0.735], ["C", "2a", 0.0955, 0.1228, 0.0892], ["C", "2a", 0.1018, 0.6492, 0.3095], ["C", "2a", 0.2057, 0.0008, 0.0567], ["C", "2a", 0.222, 0.6189, 0.4331], ["C", "2a", 0.2228, 0.8126, 0.1317], ["C", "2a", 0.2615, 0.7864, 0.5284], ["C", "2a", 0.2921, 0.4209, 0.4505], ["C", "2a", 0.3046, 0.9988, 0.9657], ["C", "2a", 0.3292, 0.6652, 0.0991], ["C", "2a", 0.3691, 0.7517, 0.6425], ["C", "2a", 0.4003, 0.3875, 0.5646], ["C", "2a", 0.4367, 0.5517, 0.6608], ["H", "2a", 0.0342, 0.6404, 0.6696], ["H", "2a", 0.0597, 0.2589, 0.0531], ["H", "2a", 0.0785, 0.5063, 0.2631], ["H", "2a", 0.1513, 0.546, 0.7951], ["H", "2a", 0.2148, 0.9225, 0.5147], ["H", "2a", 0.253, 0.0069, 0.8698], ["H", "2a", 0.2662, 0.3095, 0.3851], ["H", "2a", 0.2868, 0.5251, 0.0629], ["H", "2a", 0.3726, 0.1206, 0.9862], ["H", "2a", 0.3963, 0.8635, 0.7075], ["H", "2a", 0.4076, 0.638, 0.1788], ["H", "2a", 0.4495, 0.2533, 0.5771], ["H", "2a", 0.4913, 0.0263, 0.2601], ["O", "2a", 0.3757, 0.7896, 0.9969], ["N", "2a", 0.1288, 0.8106, 0.2117], ["S", "2a", 0.0545, 0.257, 0.6457]]}}, "values": {"formation_energy_eV_per_atom": -0.022, "energy_above_hull_meV_per_atom": 230, "cohesive_energy_eV_per_atom": 4.99, "band_gap_eV": 3.39, "gap_is_direct": false, "least_direct_gap_eV": 3.49, "density_g_per_cm3": 1.49, "volume_Å3_per_atom": 9.06, "magnetic_order": "none", "covalent_groups_of_non_metals_per_formula_unit": {"C14H13NOS": 1}, "dimensions_of_bonding": 0, "is_polar": true, "nearest_neighbours_Å": {"C–H": 1.08, "C–N": 1.36, "C–C": 1.37, "C–O": 1.44, "C–S": 1.84}, "neighbours": {"C1 and C7": "1 N at 1.36 to 1.37 Å and 2 C at 1.37 to 1.49 Å", "C2": "2 H at 1.09 and 1.10 Å (108° apart), 1 C at 1.49 Å and 1 S at 1.84 Å (C–C–S 105°)", "C3, C8, C9, C12, C13 and C14": "1 H at 1.08 to 1.09 Å and 2 C at 1.39 to 1.42 Å (C–C–C 106 to 120°)", "C4": "1 H at 1.09 Å, 1 N at 1.45 Å, 1 C at 1.51 Å (N–C–C 113°) and 1 S at 1.85 Å", "C5 and C6": "3 C at 1.37 to 1.51 Å", "C10 and C11": "2 H at 1.10 Å (108° apart), 1 O at 1.44 to 1.46 Å and 1 C at 1.48 to 1.49 Å (O–C–C 102 to 104°)", "H1, H2, H3, H4, H5, H6, H7, H8, H9, H10, H11, H12 and H13": "1 C at 1.08 to 1.10 Å", "O": "2 C at 1.44 and 1.46 Å (113° apart)", "N": "3 C (1 at 1.36, 1 at 1.37 and 1 at 1.45 Å)", "S": "2 C at 1.84 and 1.85 Å (96° apart)"}, "lowest_mixture_of_other_formulas": [{"formula": "C", "share_of_atoms": 0.408}, {"formula": "CH4", "space_group": "I-43m", "share_of_atoms": 0.292, "formation_energy_eV_per_atom": -0.258, "structure_is_from": "the Materials Project"}, {"formula": "(NH4)2S", "space_group": "Fm-3m", "share_of_atoms": 0.138, "formation_energy_eV_per_atom": -0.377, "structure_is_from": "OQMD"}, {"formula": "H2O", "space_group": "R-3", "share_of_atoms": 0.1, "formation_energy_eV_per_atom": -1.067, "structure_is_from": "the Materials Project"}, {"formula": "(NH4)2S5", "space_group": "P2_1/c", "share_of_atoms": 0.062, "formation_energy_eV_per_atom": -0.3, "structure_is_from": "the Materials Project"}], "energy_above_that_mixture_meV_per_atom": 230}, "measured": ["Measured at an unlisted temperature: a = 9.556 Å, b = 6.038 Å, c = 9.994 Å and β = 103.69° (Journal of the Chemical Society, Perkin Transactions 1, 1999; COD 7212967). The relaxed volume is 2.9% smaller. In the measured cell, the relaxed fractional coordinates put every atom but H within 0.16 Å of its measured place, and every H within 0.33 Å. A measured place of H is often rough, above all where it was found with X-rays, which hardly see H and put it too near the atom that it is bonded to. One C atom's 2 nearest C in the measured crystal lie at a mean of 1.41 Å, and in the relaxed one the same atoms lie at a mean of 1.44 Å. Either the calculation or the measurement may be at fault, since published coordinates are often much less sure than the cell."], "notes_on_the_results": {"notes": ["DFT reaches this structure both by itself and after a learned potential has taken the relaxation's first steps. No distortion of lower symmetry was looked for, except any that an order of spins or orbitals brings, so the crystal may be unstable against one.", "The strongest bonds, judged by their lengths, form separate C₁₄H₁₃ONS groups, and the shortest contact between those is H–H at 2.22 Å. Between atoms other than H it is C–O at 3.29 Å.", "No moments survive from a start with parallel spins.", "The band gap is indirect, from the zone-boundary point k = (0.5, 0, −0.5) to the zone-boundary point k = (0, 0.5, 0). The least direct gap lies at a point near k = (0.25, 0.4, −0.44). Here k is in the reciprocal axes of the conventional cell."]}, "run_times": {"relaxation_and_ground_state": ["The learned potential PET-MAD, first guess at the structure, which DFT may not use (60 atoms): 43 s on 4 vCPUs (AMD EPYC).", "r²SCAN+rVV10 single point, 2 runs (60 atoms, spin-polarised): 20 s (16 k-points) and 41 s (18 k-points) on 16 vCPUs (Intel Xeon).", "r²SCAN+rVV10 relaxation, 3 runs (60 atoms): from 35 s (12 k-points, 14 steps) to 68 s (18 k-points, 16 steps) on 16 vCPUs (Intel Xeon), summing to 2.5 min.", "r²SCAN+rVV10 single point with band energies, 2 runs (60 atoms, 16 k-points): 41 s (bands at 51 k-points) and 53 s (bands at 73 k-points) on 16 vCPUs (Intel Xeon).", "Together these used 85 vCPU-minutes."]}}